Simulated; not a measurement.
{"material": "amorphous Zr₆₂La₃₈ oxide", "nominal_atomic_percent": {"La": 13.52, "O": 64.41, "Zr": 22.06}, "how_its_cells_were_made": "The learned potential PET-MAD-S 1.6 cooled 6 melts of about 103 atoms (starting temperature 3800 to 4500 K) at 91 to 280 K/ps, with its pressure corrected to DFT's, to 45% of their starting temperature, and then to 300 K in a few ps. VASP, in r²SCAN+rVV10 without spin, then relaxed each glass's atoms and volume at 0 K. Springs kept the hot anions from pairing. So fast a quench leaves more disorder than a real glass has, and the composition may really crystallise or unmix.", "cells": 6, "density": {"method": "The volume that VASP's r²SCAN+rVV10 gave after the learned potential's quench.", "known_error": "It was 4% from the measured density (root mean square) in 45 oxide glasses and dense films.", "g_per_cm3": 5.71}, "thermal_conductivity": {"method": "Calculated by the harmonic theory of Allen and Feldman, in r²SCAN+rVV10 without spin, by our plane-wave PAW DFT code. That relaxed each cell's atoms again at its volume, to 0.003 eV/Å, and found its force constants by perturbation theory, at 500 eV and Γ. They were interpolated to 4×4×4 wavevectors, with the long-ranged forces of the Born charges. A mode's diffusivity sums its couplings to the others by the heat flux, and we gave that sum's delta function a Gaussian's standard deviation of 0.95 to 0.99 meV, which is four spacings of the lower half of the modes. The modes have Bose–Einstein statistics, and the structure is frozen at every temperature. Anharmonicity, the long free paths of sound waves, any electrons' heat and a film's interfaces are left out.", "known_error": "It usually reads low, and it failed its check on films. For about 55 bulk oxide glasses at room temperature, it gave a median 0.8 of the measured value, and 0.65 to 1.1 for eight in ten. About a quarter of those were measured as diffusivities, which we multiplied by our own heat capacities. For 19 oxide and nitride films the median was 0.8 too, but that range was 0.5 to 1.6, and it predicted the changes between one laboratory's films no better than assuming none. In–Zn and In–Ga–Zn oxides read 0.45 to 0.75, and no oxide of Hf or Zr could be checked. Other temperatures are nearly unchecked, and the cold values can be much lower still, as Si₃N₄'s was at 100 K.", "numerical_tests": "In tests on three to fourteen oxide cells each, other k-points, a higher cutoff or HSE06 moved the value at 300 K by under 2%. Twice the atoms moved Al₂O₃'s by 2%, and SiO₂'s by −1 ± 8%. VASP's force constants, with our own sum, agreed within 3% in two cells.", "cautions": ["Some of these results are doubtful; see the notes after them."], "at_300_k_w_per_m_k": 0.837, "its_standard_error_over_the_cells": 0.02, "by_cell_at_300_k_w_per_m_k": {"1": 0.862, "2": 0.853, "3": 0.844, "4": 0.835, "5": 0.867, "6": 0.759}, "thermal_diffusivity_at_300_k_mm2_per_s": 0.365, "by_temperature_w_per_m_k": {"100 K": 0.43, "150 K": 0.593, "200 K": 0.706, "250 K": 0.784, "300 K": 0.837, "400 K": 0.9, "500 K": 0.934, "600 K": 0.955}, "notes_on_the_results": {"cautions": ["In cell 6, the Bragg reflections are near or over our limit for a glass, so there may be some crystalline order.", "In cell 1, some interpolated modes away from Γ are imaginary, and are left out."]}}, "minimum_thermal_conductivity": {"method": "Cahill and Pohl's formula, for comparison, with the speeds of sound from Voigt's averages of VASP's r²SCAN+rVV10 elastic constants. For those a learned potential proposed how the ions follow a strain.", "known_error": "For about 75 oxides and nitrides, the value at 300 K was a median 1.0 times the measured one, and 0.7 to 1.6 for eight in ten. Such cells' Young's moduli average about a fifth under the measured ones, so the speeds are probably a tenth low.", "longitudinal_and_transverse_speeds_km_per_s": [5.2, 2.71], "at_300_k_w_per_m_k": 0.9, "at_high_temperature_w_per_m_k": 1.0}, "thermodynamics": {"method": "Our harmonic sums over the same r²SCAN+rVV10 modes of our DFT code, at constant volume.", "known_error": "They weren't checked against measurements. They leave out anharmonicity, expansion, the glass transition and the configurational entropy.", "heat_capacity_j_per_g_k": {"100 K": 0.175, "150 K": 0.261, "200 K": 0.325, "250 K": 0.37, "300 K": 0.402, "400 K": 0.44, "500 K": 0.462, "600 K": 0.474}, "vibrational_entropy_at_300_k_j_per_k_and_mole_of_atoms": 21.6, "zero_point_energy_mev_per_atom": 61.1}, "vibrations": {"method": "Our sums over the same harmonic r²SCAN+rVV10 modes and Allen–Feldman diffusivities of our DFT code, with the cells pooled. A participation ratio is 1 where all atoms share a mode's energy equally.", "known_error": "They weren't checked against measurements. In four cells of various glasses, VASP's wavenumbers agreed within about 5 cm⁻¹ (root mean square). So small a cell describes the lowest band poorly, and overstates a localised mode's participation ratio.", "columns": ["per cent of the modes", "their mean diffusivity in mm²/s", "per cent of the conductivity at 300 K", "their mean participation ratio at Γ", "per cent of the infrared intensity at Γ, by the Born charges of every cell"], "by_wavenumber_per_cm": {"0 to 50": [1.8, 0.91, 5.8, 0.2, 0.2], "50 to 100": [8.3, 0.52, 14.7, 0.23, 1.3], "100 to 150": [10.5, 0.431, 15.1, 0.3, 2.7], "150 to 200": [9.6, 0.384, 12.1, 0.39, 5.1], "200 to 250": [9.7, 0.329, 10.0, 0.43, 8.8], "250 to 300": [9.3, 0.312, 8.7, 0.41, 13.9], "300 to 350": [8.6, 0.313, 7.7, 0.4, 16.9], "350 to 400": [8.0, 0.315, 6.7, 0.37, 14.9], "400 to 450": [7.3, 0.305, 5.5, 0.35, 10.3], "450 to 500": [7.0, 0.294, 4.7, 0.32, 9.0], "500 to 550": [5.8, 0.284, 3.5, 0.3, 7.2], "550 to 600": [4.4, 0.292, 2.5, 0.29, 4.5], "600 to 650": [2.7, 0.273, 1.3, 0.29, 1.6], "650 to 700": [3.2, 0.237, 1.2, 0.23, 1.7], "700 to 750": [2.7, 0.166, 0.6, 0.15, 1.2], "750 to 800": [0.9, 0.088, 0.1, 0.06, 0.5], "800 to 850": [0.2, 0.074, 0.0, 0.04, 0.1]}}, "dielectric_response": {"method": "Perturbation theory in r²SCAN+rVV10 by our DFT code, on a shifted 2×2×2 mesh, with the ions' part from the harmonic modes at Γ. One soft mode can dominate that part in a cell, so these are medians over every cell.", "known_error": "These weren't themselves checked against measurements. In 356 oxide cells both constants were a median 2% above those of a method in VASP, whose static constant erred by about 25% against measured oxides. That one was 1.6 to 1.8 times too high for five of nine films with much La or Zr, and only 0.4 to 0.6 of the four highest measured constants, those of Nb₂O₅, SrTa₂O₆, LaLuO₃ and a bismuth borate.", "electronic_dielectric_constant": 4.42, "static_dielectric_constant": 23.3, "mean_born_charges_e": {"La": 4.23, "O": -2.58, "Zr": 4.95}}, "notes_on_the_results": {"remarks": ["2 of the 6 melts showed Bragg peaks at first, and ended amorphous only when cooled again, faster."]}, "run_times": ["r²SCAN+rVV10 relaxation, perturbation theory with a field and Allen–Feldman sums in our DFT code, 6 runs (101 to 104 atoms): 598 to 748 s each on 16 vCPUs (AMD EPYC)."]}